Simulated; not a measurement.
{"formula": "AgSe2", "space_group": "C2/m", "property": "band gap", "method": {"name": "HSE06, without phonons or spin–orbit coupling", "program": "dft", "known_error": "In our tests HSE06 closed several narrow gaps, of up to 0.3 eV, and an optical one of 0.75 eV. A zero can also be false where the real crystal has a lower symmetry."}, "notes": ["The calculation keeps the crystal's symmetry, so it could miss a gap that needs orbitals or charges to order, or atoms to pair.", "The remaining notes are on the crystal's structure and ground state.", "r²SCAN+rVV10 puts Cu's and Ag's filled d levels too high, so such a compound's gap is typically 0.6 to 1.1 eV too narrow, and can close."], "caution": "The crystal's structure or ground state is in some doubt; see the notes after the results.", "structure": {"cell": {"a": 13.389, "b": 3.893, "c": 5.644, "beta": 109.1}, "sites": [["Ag", "4i", 0.0351, 0, 0.2762], ["Se", "4i", 0.3361, 0, 0.7662], ["Se", "4i", 0.3911, 0, 0.1995]], "relaxed_in": "r²SCAN+rVV10", "starting_structure": "a calculated one from the Alexandria database"}, "values": {"band_gap_eV": 0.0}, "ground_state": {"method": "r²SCAN+rVV10", "program": "dft", "energy_above_hull_meV_per_atom": 38, "band_gap_eV": 0.0, "magnetic_order": "none"}, "notes_on_the_results": {"notes": ["The remaining notes are on the crystal's structure and ground state.", "The crystal lies 38 meV per atom above another structure of this formula, one built by analogy with a form of CuSe₂, in space group Pa-3."]}, "run_times": {"this_property": ["HSE06 single point with band energies (6 atoms, 135 k-points, bands at 8 k-points): 44 s on 16 vCPUs (Intel Xeon).", "HSE06 single point (6 atoms, 135 k-points): 25 s on 16 vCPUs (Intel Xeon).", "Together these used 18 vCPU-minutes."]}}